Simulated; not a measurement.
{"formula": "Ni3PtN", "space_group": "Pm-3m", "property": "optical response and colour of a metal", "method": {"name": "r²SCAN", "program": "dft", "known_error": "In our tests on 21 metals, its reflectance near 633 nm missed the measured one by 4 percentage points in the median, but by 19 to 28 in copper, TiN and AuAl₂, and in an earlier test by 38 in VN."}, "notes": ["The spectrum is that of independent particles, without local fields or spin–orbit coupling. The free electrons' damping isn't calculated, but taken as 0.1 eV. The transitions between bands are smeared by 0.1 eV, and their lifetimes, which would smooth peaks and dips, are left out.", "A reflectance is a flat surface's at normal incidence, and the colour is that of its mirror reflection in daylight. They and ε are means over polarisations. The film is free-standing and has that mean ε, and the sunlight is AM1.5G. The sphere is far smaller than the wavelength, and a value for a range is a mean over photon energy.", "These are the figures of the magnetic order that is given, and can change much with that order. The plasma energy and colour can be far off if the moments are false.", "The lowest plasmon is taken as the first energy at which ε₁ rises through zero with an ε₂ under 2, or under 5 if that zero is sharp."], "caution": "The crystal's structure or ground state is in some doubt; see the notes after the results.", "values": {"unscreened_plasma_energy_of_free_electrons_eV": 4.81, "lowest_plasmon_eV": null, "interband_onset_eV": null, "reflectance_percent": {"450 nm": 42, "550 nm": 49, "633 nm": 56, "650 nm": 57}, "permittivity_at_633_nm": {"ε1": -5.0, "ε2": 13}, "interband_ε2": {"0.5 eV": 92, "0.75 eV": 52, "1 eV": 36, "1.25 eV": 28, "1.5 eV": 18, "2 eV": 13, "3 eV": 12, "5 eV": 9.6}, "plasmonic_quality_−ε1/ε2_at_633_nm": 0.38, "colour_CIELAB": {"L*": 76, "a*": 3, "b*": 7, "C*": 8}, "sunlight_absorbed_by_an_opaque_piece_percent": 38, "daylight_through_a_10_nm_film_percent": 35, "absorption_of_a_small_sphere_in_water_um2_per_um3": {"400 to 700 nm": 20, "700 to 1350 nm": 5.2}, "mean_interband_ε2_from_800_to_2500_nm": 41}, "structure": {"cell": {"a": 3.772}, "sites": [["Ni", "3c", 0, 0.5, 0.5], ["Pt", "1a", 0, 0, 0], ["N", "1b", 0.5, 0.5, 0.5]], "relaxed_in": "r²SCAN", "starting_structure": "a calculated one from the Alexandria database"}, "ground_state": {"method": "r²SCAN", "program": "dft", "energy_above_hull_meV_per_atom": 42, "magnetic_order": "ferromagnetic"}, "notes_on_the_results": {"notes": ["The mean ε₁ first rises through zero at 2.61 eV, but with an ε₂ of 11 that is too damped to count as a plasmon. The mean ε has no plasmon up to 24 eV.", "The mean ε₂ of the transitions between bands is already over 1 at 0.3 eV, the lowest energy that is looked at, so no onset is given.", "The absorption of a small sphere of it in water has no strong, clear peak between 0.5 and 5 eV, but rises to 55 μm² per μm³ by 5 eV. The sphere's plasmon needs ε₁ near −3.5 and a small ε₂.", "The remaining notes are on the crystal's structure and ground state.", "DFT often gives a metal weak moments that the real one lacks, so this one's may not be real."]}, "run_times": {"this_property": ["r²SCAN single point with independent-particle optics (5 atoms, 2,048 k-points, 79 bands, k·p interpolation between the k-points, spin-polarised): 63 s on 4 vCPUs (AMD EPYC)."]}}